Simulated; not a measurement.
{"film": "amorphous In–Zn oxide (In:Zn = 1:2)", "defect": "one added H", "method": "Plane-wave PAW DFT in VASP 6.6.1, with the potentials In_d, Ga_d_GW, Zn, O and H, at 450 eV, in a periodic amorphous cell of about 72 metal atoms, made self-consistent at the one k-point (¼, ¼, ¼). Each run begins with a rough one in PBEsol, which in a charged cell gives a BRMIX warning, as it starts from neutral atoms. Every run is a single point at a structure that r²SCAN relaxed in our DFT code, in a cell that a learned potential had quenched. A defect's structure is a minimum from a search about one site. It needn't be the lowest there, nor its charge the stable one. The cell has one defect for about 100 O, and a uniform background cancels any charge. Its O are matched to the perfect film's by the least movement, which also names any vacant site, and a distance from the defect is from the nearest of that site and its H. r²SCAN and LAK are meta-GGAs, and HSE06 is a screened hybrid. A quadrupole coupling, as NMR sees it, is C_Q = eQV_zz/h, where V_zz is the largest principal value in size of the electric field gradient at the nucleus, with the atoms at rest and no spin. η is that tensor's asymmetry, from 0 to 1, and near 1 the sign of C_Q means little. Q is 2.85783 for ²H, −25.58 for ¹⁷O, 772 for ¹¹⁵In, 107 for ⁷¹Ga and 122 for ⁶⁷Zn, in mb (Pyykkö, Mol. Phys. 116, 1328, 2018), the last good to 8%. The cores are frozen, so their polarisation is left out. The atoms described are any H, any hydroxyl's O, the nearest metal to any H on metal and, where electrons are trapped, the nearby metal or pair of metals whose spheres gain most s electrons in r²SCAN. Beside an H, those must also match the metals that hold the electrons in our DFT code. If that leaves no O or no metal, the most changed one is added, which is that within 4 Å whose 1s level the defect moves most, up or down. In, Ga and Zn count as bonded to O within 2.65, 2.35 and 2.5 Å, and to H within 2.45, 2.2 and 2.25, and H to O within 1.3.", "film's_making": "The film is modelled by 7 cubic, periodic and stoichiometric cells of 156 atoms, with no surface and no hydrogen of their own. A learned potential cooled each from a melt, at 10 K/ps from 1,900 to 700 K, at no pressure. 1 more of this film's cells was dropped for beginning to crystallise. r²SCAN relaxed the cells to zero pressure, though a cube keeps a shear stress of about 1 GPa, and aged them: it put a vacancy (neutral, and +2) or a proton at each O, or a hydride beside each metal atom, relaxed, undid that and relaxed again, and kept any form that was over 0.04 eV lower with no O–O or metal–metal bond. A wider search can still find lower ones. A sputtered or ALD film isn't made so, and its structure may differ.", "known_errors": "Against PySCF's r²SCAN with all electrons in 11 small molecules, the gradients at In, Ga and Zn were on average 10 to 12% too small with the usual potentials, and 2 to 4% with semicore ones, which free the next s and p shells. With either they were about 4% too small at O, and 3% too large at H. In four cells of amorphous InGaZnO₄, semicore potentials raised In's by 10%, Ga's by 9% and Zn's by 4%. No value here is corrected for that. In five defects' cells with the usual potentials, a cutoff of 600 eV or four k-points moved an element's in r²SCAN by under 1% on average. No larger cell was tried, and no second code has repeated a film.", "lab_check": "Against seven measured couplings of Zn, Ga and O in crystalline oxides and hydroxides, r²SCAN's median miss was 20%, which misses our bar of 15%, LAK's 20% and HSE06's 18%. r²SCAN's were 20 to 26% too small at three Ga, 43% at the one Zn, and up to 17% too large at three O. With semicore potentials, which we tried afterwards, its median miss was 18%. We found none at In or H, or in a film.", "series": "Quadrupole couplings: added H atoms in amorphous In–Zn oxide (In:Zn = 1:2)", "cell": {"name": "cell 1, site 98", "atoms_with_no_defect": "In24 Zn48 O84", "side_Å": 12.46, "film's_density_g/cm³": 6.17}, "charge": "−1", "hydrogen_is": "a hydroxyl", "atoms_within_4_Å_of_the_defect_or_described_below,_by_their_numbers_in_this_cell,_xyz_in_Å": "H 156: 0.00 0.00 0.00; O 132: -0.52 0.68 0.53; O 149: 1.23 -0.50 -0.88; In 15: 0.47 2.50 -0.32; O 121: -0.62 -2.63 -0.08; Zn 43: 0.67 0.12 -2.62; In 0: 0.26 0.77 2.65; Zn 53: 1.19 -2.41 -0.86; Zn 70: -1.61 -1.78 -1.55; In 13: 2.98 0.09 0.01; In 16: -2.74 1.20 0.37; O 73: -1.16 -0.41 -2.81; O 98: 2.23 0.09 2.16; O 114: 0.57 2.03 -2.40; O 141: -1.54 -0.33 2.84; O 151: 0.89 2.65 1.76; O 126: -1.70 2.73 -0.75; O 155: -3.15 -0.46 -0.94; O 93: 2.65 2.14 -0.30; In 21: -1.34 -2.41 2.30; O 82: 2.91 -2.53 0.38; O 108: 0.70 -2.55 2.92", "about_this_form": ["Its H is bonded as at charge +1, and metals nearby trap the two further electrons. Except in Ga-rich films with no In, such forms nearly always lie over their site's form at +1 in HSE06, even with the Fermi level at the conduction edge.", "The film doesn't go back once this defect is undone, so its changes include a lasting rearrangement."], "nuclei": [{"nucleus": "²H of atom 156", "is": "a hydroxyl's H", "neighbours_(and_how_many_O_each_metal_has)": "nearest O at 1.005 and 1.59 Å; its O has In at 2.24 Å (6 O), In at 2.26 Å (6 O), In at 2.28 Å (3 O)", "C_Q_MHz": {"r²SCAN": 0.186, "LAK": 0.183, "HSE06": 0.186}, "η": {"r²SCAN": 0.03, "LAK": 0.03, "HSE06": 0.03}}, {"nucleus": "¹⁷O of atom 132", "is": "a hydroxyl's O", "neighbours_(and_how_many_O_each_metal_has)": "In at 2.24 Å (6 O), In at 2.26 Å (6 O), In at 2.28 Å (3 O); H at 1.005 Å", "from_the_defect_Å": 1.0, "in_the_perfect_film": "Zn at 1.84 Å (3 O), Zn at 1.94 Å (5 O), In at 2.05 Å (5 O)", "moved_from_there_Å": 3.38, "in_the_perfect_film_in_r²SCAN": {"C_Q_MHz": 4.78, "η": 0.44}, "C_Q_MHz": {"r²SCAN": -4.07, "LAK": -4.35, "HSE06": -4.06}, "η": {"r²SCAN": 0.27, "LAK": 0.26, "HSE06": 0.27}}, {"nucleus": "¹¹⁵In of atom 16", "is": "a metal with a share of the trapped electrons", "neighbours": "O at 2.16, 2.16 and 2.28 Å; nearest metal Zn at 2.73 Å", "from_the_defect_Å": 3.01, "in_the_perfect_film": "O at 2.05, 2.14, 2.14, 2.20 and 2.23 Å; nearest metal Zn at 3.05 Å", "moved_from_there_Å": 0.93, "s_electrons_gained_in_r²SCAN": 0.14, "in_the_perfect_film_in_r²SCAN": {"C_Q_MHz": 116, "η": 0.14}, "C_Q_MHz": {"r²SCAN": 299, "LAK": 303, "HSE06": 316}, "η": {"r²SCAN": 0.86, "LAK": 0.91, "HSE06": 0.9}}], "other_atoms_within_4_Å": {"columns": "the atom (and its neighbours), its distance from the defect in Å, C_Q in MHz in the perfect film in r²SCAN, the same here in r²SCAN, LAK and HSE06, and η here in r²SCAN", "rows": ["O 149 (InZn2, was In2Zn2) 1.59 2.93 -2.78 -2.58 -2.95 0.81", "In 15 (6 O) 2.56 313 -141 -141 -149 0.10", "O 121 (In2Zn2) 2.71 1.28 1.62 1.53 1.67 0.26", "Zn 43 (4 O) 2.71 13.3 7.3 7.6 7.7 0.45", "In 0 (6 O, was 5 O) 2.77 -237 -191 -191 -203 0.29", "Zn 53 (4 O) 2.82 11.7 14.4 14.5 14.7 0.23", "Zn 70 (4 O) 2.86 -20.7 22.2 22.6 -22.6 0.96", "In 13 (6 O) 2.98 -302 -277 -277 -293 0.27", "O 73 (Zn4) 3.07 2.57 2.33 2.19 2.42 0.08", "O 98 (In4) 3.11 -2.03 -2.02 -1.90 -2.13 0.03", "O 114 (InZn3) 3.19 -2.11 -2.32 -2.23 -2.46 0.53", "O 141 (In2Zn2, was In2Zn) 3.24 4.59 4.25 4.02 4.44 0.21", "O 151 (In2Zn2) 3.30 1.26 1.54 1.48 1.55 0.60", "O 126 (In2Zn2) 3.31 -1.82 -1.92 -1.86 -1.98 0.67", "O 155 (InZn3) 3.32 -4.28 -3.62 -3.51 -3.79 0.78", "O 93 (In2Zn2) 3.42 1.93 1.98 1.91 2.08 0.26", "In 21 (6 O) 3.59 268 285 283 300 0.31", "O 82 (In2Zn3) 3.88 -2.65 -3.18 -3.07 -3.35 0.74", "O 108 (In3Zn) 3.94 -2.61 -2.86 -2.66 -3.06 0.39"]}, "run_times": ["r²SCAN ground state, with core levels and field gradients, in VASP, 2 runs (156 to 157 atoms): 585 to 599 s each on 16 vCPUs (AMD EPYC, Intel Xeon).", "LAK ground state, with core levels and field gradients, in VASP (157 atoms): 606 s on 16 vCPUs (AMD EPYC).", "HSE06 ground state, with core levels and field gradients, in VASP (157 atoms): 2,670 s on 16 vCPUs (AMD EPYC)."]}